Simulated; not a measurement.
{"formula": "MoNi2", "space_group": "Immm", "property": "relaxed structure and formation energy", "method": {"name": "r²SCAN", "program": "dft", "known_error": "On alloys and other crystals with few anions or none in our tests, it missed measured formation enthalpies by 0.05 eV per atom and volumes by 1.5% on average. Its competing phases and elements may have used one too. Put on one zero, their energies agreed within 0.13 meV per atom in nine of ten, but about one magnetic run in fifty ended in another state."}, "notes": ["A learned potential took the relaxation's first steps, and DFT finished it. No distortion of lower symmetry was looked for, except any that an order of spins or orbitals brings, so the crystal may be unstable against one.", "The hull is built from a list of measured and predicted phases of these elements, in the same method. Most of those were relaxed by a learned potential and then loosely by DFT, which in a few left the potential's cell as it was.", "In our tests the cohesive energies of 22 transition metals missed by 0.4 eV per atom on average, and a compound carries its elements' errors in proportion.", "The states at the Fermi level are averaged over about 0.1 eV.", "The formation energy is relative to bcc Mo and ferromagnetic fcc Ni.", "The relaxed crystal is itself among the listed phases, one from the Materials Project."], "values": {"formation_energy_eV_per_atom": -0.042, "energy_above_hull_meV_per_atom": 6, "cohesive_energy_eV_per_atom": 5.02, "band_gap_eV": 0.0, "states_at_fermi_level_per_eV_per_atom": 0.69, "unenhanced_sommerfeld_coefficient_mJ_per_K2_per_mol_of_atoms": 1.62, "density_g_per_cm3": 9.83, "volume_Å3_per_atom": 12.02, "magnetic_order": "none", "dimensions_of_bonding": 3, "is_polar": false, "nearest_neighbours_Å": {"Mo–Ni": 2.53}, "neighbours": {"Mo": "10 Ni (2 at 2.53 and 8 at 2.58 Å) and 2 Mo at 2.60 Å [cuboctahedron]", "Ni": "5 Mo (1 at 2.53 and 4 at 2.58 Å) and 7 Ni (4 at 2.55, 1 at 2.59 and 2 at 2.60 Å) [cuboctahedron]"}, "lowest_mixture_of_other_formulas": [{"formula": "MoNi3", "space_group": "Pmmn", "share_of_atoms": 0.889, "formation_energy_eV_per_atom": -0.054, "structure_is_from": "the Materials Project"}, {"formula": "Mo", "share_of_atoms": 0.111}], "energy_above_that_mixture_meV_per_atom": 6}, "structure": {"cell": {"a": 2.597, "b": 3.635, "c": 7.64}, "sites": [["Mo", "2a", 0, 0, 0], ["Ni", "4i", 0, 0, 0.3305]], "relaxed_in": "r²SCAN", "before_relaxation": {"source": "a calculated one from the Materials Project", "space_group": "Immm", "cell": {"a": 2.6, "b": 3.632, "c": 7.642}, "sites": [["Mo", "2a", 0, 0, 0], ["Ni", "4i", 0, 0, 0.3305]]}}, "notes_on_the_results": {"notes": ["Learned potentials relaxed some other structures of this formula and put them higher, and DFT didn't calculate them. The nearest is in space group P6_3/mmc, and is estimated to lie about 65 meV per atom higher.", "No lower state came from starting with parallel or opposed spins."]}, "run_times": {"relaxation_and_ground_state": ["r²SCAN single point, 11 runs: from 6 s (3 atoms, 243 k-points, spin-polarised) to 15 s (6 atoms, 512 k-points, spin-polarised, light settings) on 4 vCPUs (AMD EPYC), summing to 1.8 min.", "r²SCAN relaxation (3 atoms, 1,080 k-points, 7 steps): 14 s on 4 vCPUs (AMD EPYC).", "r²SCAN relaxation (3 atoms, 6,000 k-points, 5 steps): 13 s on 16 vCPUs (AMD EPYC).", "r²SCAN single point with band energies (3 atoms, 1,125 k-points, bands at 915 k-points): 12 s on 4 vCPUs (AMD EPYC).", "Together these used 12 vCPU-minutes."]}}